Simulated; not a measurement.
{"series": "Al0.75Sc0.25N with n Y on cation sites, in a cell of 48 formula units, as a film at -1% strain", "what_changes": "the number n", "about": "These values are gathered from the members' own records, and the series may have further members that aren't given here. A pair of members is compared in the methods that have both. The methods disagree on it if two put it in opposite orders, each by more than any stated margin, and it's otherwise too close to tell if one is within that margin. Signs are counted likewise. A percentage is null where the mean size is within the margin. Agreement between methods doesn't show that they're right.", "quantities": [{"quantity": "the wurtzite phase's gap, in eV", "methods_and_checks": ["DFT, from structures that the learned potential PET-MAD proposed. Each semilocal functional has its own relaxations, and any other method is a single point on those of r²SCAN+rVV10. A film is a bulk cell, strained from its own composition's stress-free wurtzite phase. The gap counts a defect's level. The nearest checks against measurements follow. The HSE06 gap, against AlScN, AlBN, AlYN and ZnMgO films: 12% off on 13 values (mark 10%); the changes are 39% off; 7 of 8 go the right way. This missed our marks."], "members": [{"member": "n = 0 (Al36Sc12N48)", "r²SCAN+rVV10": 4.08, "r²SCAN": 4.1, "PBEsol": 3.61, "LDA": 3.58, "HSE06": 4.99}, {"member": "n = 4 (Al32Sc12Y4N48)", "r²SCAN+rVV10": 3.7, "r²SCAN": 3.72, "PBEsol": 3.25, "LDA": 3.22, "HSE06": 4.58}, {"member": "n = 8 (Al28Sc12Y8N48)", "r²SCAN+rVV10": 3.4, "r²SCAN": 3.43, "PBEsol": 2.94, "LDA": 2.92, "HSE06": 4.22}], "agreement": {"margin": 0.03, "all methods": {"on_each_member's_sign": {"agree": 3, "disagree": 0}, "on_each_pair's_order": {"agree": 3, "disagree": 0}}, "r²SCAN against r²SCAN+rVV10": {"on_each_member's_sign": {"agree": 3, "disagree": 0}, "on_each_pair's_order": {"agree": 3, "disagree": 0}, "mean_difference": 0.0233, "mean_absolute_difference_as_percent_of_the_mean_size": 0.6, "mean_absolute_difference_in_changes_between_members_as_percent_of_their_mean_size": 1.5}, "PBEsol against r²SCAN+rVV10": {"on_each_member's_sign": {"agree": 3, "disagree": 0}, "on_each_pair's_order": {"agree": 3, "disagree": 0}, "mean_difference": -0.46, "mean_absolute_difference_as_percent_of_the_mean_size": 12.3, "mean_absolute_difference_in_changes_between_members_as_percent_of_their_mean_size": 2.9}, "LDA against r²SCAN+rVV10": {"on_each_member's_sign": {"agree": 3, "disagree": 0}, "on_each_pair's_order": {"agree": 3, "disagree": 0}, "mean_difference": -0.487, "mean_absolute_difference_as_percent_of_the_mean_size": 13.1, "mean_absolute_difference_in_changes_between_members_as_percent_of_their_mean_size": 2.9}, "HSE06 against r²SCAN+rVV10": {"on_each_member's_sign": {"agree": 3, "disagree": 0}, "on_each_pair's_order": {"agree": 3, "disagree": 0}, "mean_difference": 0.87, "mean_absolute_difference_as_percent_of_the_mean_size": 23.3, "mean_absolute_difference_in_changes_between_members_as_percent_of_their_mean_size": 13.2}}}, {"quantity": "the barrier to uniform reversal by the layered hexagonal structure, in meV per formula unit", "methods_and_checks": ["DFT, from structures that the learned potential PET-MAD proposed. Each semilocal functional has its own relaxations, and any other method is a single point on those of r²SCAN+rVV10. A film is a bulk cell, strained from its own composition's stress-free wurtzite phase. A barrier is its top over the starting state, so it leaves out the larger climb from any lower structure on the way. Barriers have no measured values. The nearest checks against measurements follow, for r²SCAN+rVV10. The steepest slope of a uniform reversal's energy against its polarisation, in stress-free cells, against alloy films' coercive fields: 4.0 times as large on 9 values (mark 50%). This missed our marks. In clamped AlScN it's 6 times. Films switch by nuclei and moving walls. That slope's relative changes, against those of coercive fields: the changes are 39% off; 12 of 14 go the right way. This met our marks."], "members": [{"member": "n = 0 (Al36Sc12N48)", "r²SCAN+rVV10": 356.4, "r²SCAN": 364.6, "PBEsol": 312.2, "LDA": 311.1, "HSE06": 353.1}, {"member": "n = 4 (Al32Sc12Y4N48)", "r²SCAN+rVV10": 343.6, "r²SCAN": 351.1, "PBEsol": 296.7, "LDA": 297.5, "HSE06": 338.0}, {"member": "n = 8 (Al28Sc12Y8N48)", "r²SCAN+rVV10": 295.3, "r²SCAN": 304.4, "PBEsol": 246.5, "LDA": 241.7, "HSE06": 291.2}], "agreement": {"margin": 2.0, "all methods": {"on_each_member's_sign": {"agree": 3, "disagree": 0}, "on_each_pair's_order": {"agree": 3, "disagree": 0}}, "r²SCAN against r²SCAN+rVV10": {"on_each_member's_sign": {"agree": 3, "disagree": 0}, "on_each_pair's_order": {"agree": 3, "disagree": 0}, "mean_difference": 8.27, "mean_absolute_difference_as_percent_of_the_mean_size": 2.5, "mean_absolute_difference_in_changes_between_members_as_percent_of_their_mean_size": 2.6}, "PBEsol against r²SCAN+rVV10": {"on_each_member's_sign": {"agree": 3, "disagree": 0}, "on_each_pair's_order": {"agree": 3, "disagree": 0}, "mean_difference": -46.6, "mean_absolute_difference_as_percent_of_the_mean_size": 14.1, "mean_absolute_difference_in_changes_between_members_as_percent_of_their_mean_size": 7.5}, "LDA against r²SCAN+rVV10": {"on_each_member's_sign": {"agree": 3, "disagree": 0}, "on_each_pair's_order": {"agree": 3, "disagree": 0}, "mean_difference": -48.3, "mean_absolute_difference_as_percent_of_the_mean_size": 14.6, "mean_absolute_difference_in_changes_between_members_as_percent_of_their_mean_size": 13.6}, "HSE06 against r²SCAN+rVV10": {"on_each_member's_sign": {"agree": 3, "disagree": 0}, "on_each_pair's_order": {"agree": 3, "disagree": 0}, "mean_difference": -4.33, "mean_absolute_difference_as_percent_of_the_mean_size": 1.3, "mean_absolute_difference_in_changes_between_members_as_percent_of_their_mean_size": 3.8}}}, {"quantity": "the barrier on the lowest free path found, in meV per formula unit", "methods_and_checks": ["DFT, from structures that the learned potential PET-MAD proposed. Each semilocal functional has its own relaxations, and any other method is a single point on those of r²SCAN+rVV10. A film is a bulk cell, strained from its own composition's stress-free wurtzite phase. A barrier is its top over the starting state, so it leaves out the larger climb from any lower structure on the way. On a free path the rows of atoms needn't reverse in step, so its barrier depends on the cell's size. The main method is r²SCAN+rVV10. The other methods have only the saddle that is highest in the main one. Barriers have no measured values. The nearest checks against measurements follow, for r²SCAN+rVV10. The steepest slope of a uniform reversal's energy against its polarisation, in stress-free cells, against alloy films' coercive fields: 4.0 times as large on 9 values (mark 50%). This missed our marks. In clamped AlScN it's 6 times. Films switch by nuclei and moving walls. That slope's relative changes, against those of coercive fields: the changes are 39% off; 12 of 14 go the right way. This met our marks."], "members": [{"member": "n = 0 (Al36Sc12N48)", "r²SCAN+rVV10": 83.9, "r²SCAN": 80.4, "PBEsol": 80.0, "LDA": 83.5, "HSE06": 79.5}, {"member": "n = 4 (Al32Sc12Y4N48)", "r²SCAN+rVV10": 66.3, "r²SCAN": 63.0, "PBEsol": 63.2, "LDA": 66.0, "HSE06": 62.1}, {"member": "n = 8 (Al28Sc12Y8N48)", "r²SCAN+rVV10": 53.1, "r²SCAN": 47.4, "PBEsol": 52.9, "LDA": 57.2, "HSE06": 46.6}], "agreement": {"margin": 2.0, "all methods": {"on_each_member's_sign": {"agree": 3, "disagree": 0}, "on_each_pair's_order": {"agree": 3, "disagree": 0}}, "r²SCAN against r²SCAN+rVV10": {"on_each_member's_sign": {"agree": 3, "disagree": 0}, "on_each_pair's_order": {"agree": 3, "disagree": 0}, "mean_difference": -4.17, "mean_absolute_difference_as_percent_of_the_mean_size": 6.1, "mean_absolute_difference_in_changes_between_members_as_percent_of_their_mean_size": 7.8}, "PBEsol against r²SCAN+rVV10": {"on_each_member's_sign": {"agree": 3, "disagree": 0}, "on_each_pair's_order": {"agree": 3, "disagree": 0}, "mean_difference": -2.4, "mean_absolute_difference_as_percent_of_the_mean_size": 3.5, "mean_absolute_difference_in_changes_between_members_as_percent_of_their_mean_size": 12.0}, "LDA against r²SCAN+rVV10": {"on_each_member's_sign": {"agree": 3, "disagree": 0}, "on_each_pair's_order": {"agree": 3, "disagree": 0}, "mean_difference": 1.13, "mean_absolute_difference_as_percent_of_the_mean_size": 2.4, "mean_absolute_difference_in_changes_between_members_as_percent_of_their_mean_size": 14.6}, "HSE06 against r²SCAN+rVV10": {"on_each_member's_sign": {"agree": 3, "disagree": 0}, "on_each_pair's_order": {"agree": 3, "disagree": 0}, "mean_difference": -5.03, "mean_absolute_difference_as_percent_of_the_mean_size": 7.4, "mean_absolute_difference_in_changes_between_members_as_percent_of_their_mean_size": 7.5}}}, {"quantity": "the polarisation that reverses by the layered hexagonal structure, in μC/cm²", "methods_and_checks": ["DFT, from structures that the learned potential PET-MAD proposed. Each semilocal functional has its own relaxations, and any other method is a single point on those of r²SCAN+rVV10. A film is a bulk cell, strained from its own composition's stress-free wurtzite phase. The nearest checks against measurements follow, for r²SCAN+rVV10. The polarisation, against the remanent one of AlScN, AlBN, AlYN, AlGdN, GaScN and ZnMgO films: 7% off on 15 values (mark 10%); the changes are 37% off; 6 of 6 go the right way. This met our marks."], "members": [{"member": "n = 0 (Al36Sc12N48)", "r²SCAN+rVV10": 122.9, "r²SCAN": 123.1, "PBEsol": 121.9, "LDA": 123.3}, {"member": "n = 4 (Al32Sc12Y4N48)", "r²SCAN+rVV10": 115.1, "r²SCAN": 115.3, "PBEsol": 113.7, "LDA": 114.7}, {"member": "n = 8 (Al28Sc12Y8N48)", "r²SCAN+rVV10": 106.6, "r²SCAN": 107.2, "PBEsol": 104.7, "LDA": 105.1}], "agreement": {"margin": 0.3, "all methods": {"on_each_member's_sign": {"agree": 3, "disagree": 0}, "on_each_pair's_order": {"agree": 3, "disagree": 0}}, "r²SCAN against r²SCAN+rVV10": {"on_each_member's_sign": {"agree": 3, "disagree": 0}, "on_each_pair's_order": {"agree": 3, "disagree": 0}, "mean_difference": 0.333, "mean_absolute_difference_as_percent_of_the_mean_size": 0.3, "mean_absolute_difference_in_changes_between_members_as_percent_of_their_mean_size": 2.5}, "PBEsol against r²SCAN+rVV10": {"on_each_member's_sign": {"agree": 3, "disagree": 0}, "on_each_pair's_order": {"agree": 3, "disagree": 0}, "mean_difference": -1.43, "mean_absolute_difference_as_percent_of_the_mean_size": 1.2, "mean_absolute_difference_in_changes_between_members_as_percent_of_their_mean_size": 5.5}, "LDA against r²SCAN+rVV10": {"on_each_member's_sign": {"agree": 3, "disagree": 0}, "on_each_pair's_order": {"agree": 3, "disagree": 0}, "mean_difference": -0.5, "mean_absolute_difference_as_percent_of_the_mean_size": 0.7, "mean_absolute_difference_in_changes_between_members_as_percent_of_their_mean_size": 11.7}}}]}